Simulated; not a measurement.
{"formula": "AgIn2SbO6", "space_group": "R3", "property": "Bader charges", "method": {"name": "r²SCAN, with Bader's analysis of the density", "program": "our DFT code", "known_error": "In our tests on over 100 crystals, our DFT code's and VASP's mean charges of an element differed by 0.01 e in the median, and by about 0.3 e at most, in perchlorates, where our DFT code's match a calculation with all the electrons."}, "notes": ["A Bader charge is not an oxidation state: in a salt it's usually smaller, and in an alloy it also counts how the atoms share the space.", "Our own script averages the atoms' charges, and gives any maximum of the density on a bond between two like atoms of a non-metal or metalloid to those atoms.", "The values leave out spin–orbit coupling.", "The remaining notes are on the crystal's structure and ground state.", "r²SCAN puts Cu's and Ag's filled d levels too high, so such a compound's gap is typically 0.8 to 1.5 eV too narrow, and can close."], "structure": {"cell": {"a": 5.526, "c": 14.791}, "sites": [["Ag", "3a", 0, 0, 0], ["In", "3a", 0, 0, 0.2295], ["In", "3a", 0, 0, 0.7444], ["Sb", "3a", 0, 0, 0.5409], ["O", "9b", 0.0205, 0.346, 0.1433], ["O", "9b", 0.0845, 0.7122, 0.2973]], "relaxed_in": "r²SCAN", "starting_structure": "a calculated one from the Alexandria database"}, "values": {"mean_charges_e": {"Ag": 0.65, "In": 1.99, "Sb": 2.99, "O": -1.27}, "mean_basin_volumes_Å3": {"Ag": 18.0, "In": 12.0, "Sb": 9.4, "O": 13.2}}, "ground_state": {"method": "r²SCAN", "program": "our DFT code", "energy_above_hull_meV_per_atom": 66, "magnetic_order": "none"}, "run_times": {"this_property": ["Our DFT code, r²SCAN single point with Bader charges (10 atoms, 7×7×7 k-mesh): 18 s on 4 vCPUs (AMD EPYC)."]}}